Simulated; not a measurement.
{"formula": "Mg3PdCu", "space_group": "Cmcm", "property": "orbital make-up of the electronic states", "method": {"name": "r²SCAN, with Löwdin's projections of the states", "program": "our DFT code", "known_error": "In our tests on 61 crystals, our DFT code and VASP agreed within 0.05 eV on a centre and 1 point on a share nine times in ten, but another choice of orbitals often changes a share by 10 to 60% of itself, and typically moves a centre by 0.1 eV, or by 0.3 for an early metal's d and 0.7 for a metal's p."}, "notes": ["Our DFT code projects the states on free atoms' orbitals, made orthogonal by Löwdin's method, and our own script averages over energy, so counts and shares are approximate.", "A shell's centre is the mean energy of the middle 80% of its filled states, over all its element's atoms, and its marks are the means around their 10% and 90% points. Its count includes its share of the bonds, so a formally empty shell has one too.", "Energies are from the Fermi level, and states are counted down to −12 eV. A shell may have gaps between its marks, so its centre is a mean and needn't be a level. Weight in a distant band can pull a mark far out, and the centre too.", "Densities of states are of both spins, and are converged to about 5%, except beside narrow peaks and in dips. Those at the Fermi level are averaged over about 0.1 eV, so beside a steep edge they take in its tail."], "caution": "Some of these results are doubtful; see the notes after them.", "structure": {"cell": {"a": 4.48, "b": 16.773, "c": 4.48}, "sites": [["Mg", "4c", 0, 0.0658, 0.25], ["Mg", "4c", 0, 0.2497, 0.25], ["Mg", "4c", 0, 0.433, 0.25], ["Pd", "4c", 0, 0.8442, 0.25], ["Cu", "4c", 0, 0.6584, 0.25]], "relaxed_in": "r²SCAN", "starting_structure": "a calculated one from the Alexandria database"}, "values": {"filled_shells": {"Pd 4d": {"electrons_per_atom": 9.7, "centre_eV": -3.3, "lower_mark_eV": -4.3, "upper_mark_eV": -2.3}, "Cu 3d": {"electrons_per_atom": 9.9, "centre_eV": -3.07, "lower_mark_eV": -3.8, "upper_mark_eV": -2.5}}, "states_at_the_fermi_level_per_eV_per_atom": 0.3, "mean_states_per_eV_per_atom_in_ranges_from_the_fermi_level": {"−1.5 to 0 eV": 0.36, "−0.3 to 0 eV": 0.33, "0 to 0.3 eV": 0.3, "0 to 1.5 eV": 0.28}, "shares_at_the_fermi_level_percent": {"Pd 4d": 8, "Cu 3d": 4, "the rest": 88}, "states_at_the_fermi_level_per_eV_per_atom_of_its_element": {"Pd 4d": 0.13, "Cu 3d": 0.058}}, "ground_state": {"method": "r²SCAN", "program": "our DFT code", "energy_above_hull_meV_per_atom": 38, "magnetic_order": "none"}, "notes_on_the_results": {"notes": ["Within 1.5 eV of the Fermi level the density of states, per eV and atom and averaged over about 0.1 eV, is highest (0.39) at −0.95 eV. Within 1.5 eV of the Fermi level it is lowest (0.25) at +1.05 eV.", "The rest of the states lies in shells that aren't named, such as most elements' outer s, or in no orbital, as between the atoms. At the Fermi level it is so large that the named shells are a poor description. Most metals' empty p shells aren't projected on, so their neighbours' counts and shares take in part of that weight."]}, "run_times": {"this_property": ["Our DFT code, r²SCAN single point with density of states (10 atoms, 8×8×8 k-mesh, 15×15×15 k-mesh for the density of states): 29 s on 16 vCPUs (AMD EPYC)."]}}